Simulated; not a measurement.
{"formula": "MgMn6Ge6", "space_group": "Immm", "property": "magnetic ground state among collinear orders", "method": {"name": "r²SCAN", "program": "dft", "known_error": "On metals of V to Ni other than oxides and halides in our tests, it told rightly whether a magnet has a net moment or is an antiferromagnet in 82 of 96, made strong magnets' net moments 14% too large on average, and gave moments to 13 of 22 that have no magnetic order. Its competing phases and elements may have used any of our builds. Put on one zero, their energies agreed within 0.13 meV per atom in nine of ten, but about one magnetic run in fifty ended in another state."}, "notes": ["The moments are spins alone, and a site's is that within a sphere whose radius is about 0.4 of its atom's shortest bond.", "A label such as Mn1 counts that element's sites, in the structure's order.", "Plain r²SCAN's moments in the antiferromagnetic metals that we tested were about right where the measured ones are large, but 1 to 2 μB too high where those are about 2 μB or less. Plain r²SCAN also gives moments, small or large, to many metals that have no magnetic order.", "r²SCAN's large moments on Mn made several metals' volumes over 5% too large in our tests."], "caution": "Some of these results are doubtful; see the notes after them.", "values": {"magnetic_order": "antiferromagnetic", "kind_of_order_is_decided_in_this_method": false, "net_moment_μB_per_formula_unit": 0.0, "site_moments_μB": {"Mn1": [3.19, -3.19], "Mn2": [2.92, -2.92], "Ge1": [0.05, -0.05], "Ge2": [0.12, -0.12, 0.06, -0.06], "Ge3": [0.13, -0.13, 0.06, -0.06]}, "list_of_orders": [{"order": "the ground state's order (spins opposed in half of the Mn1–Mn2 pairs at 2.63 Å, none of the Mn2–Mn2 pairs at 2.64 Å and none of the Mn1–Mn1 pairs at 4.00 Å)", "energy_meV_per_magnetic_atom": -24}, {"order": "spins opposed in 1/4 of the Mn1–Mn2 pairs at 2.63 Å, half of the Mn2–Mn2 pairs at 2.64 Å and none of the Mn1–Mn1 pairs at 4.00 Å", "energy_meV_per_magnetic_atom": -13.6}, {"order": "parallel spins", "energy_meV_per_magnetic_atom": 0}, {"order": "spins opposed in all of the Mn1–Mn2 pairs at 2.63 Å, none of the Mn2–Mn2 pairs at 2.64 Å and all of the Mn1–Mn1 pairs at 4.00 Å", "energy_meV_per_magnetic_atom": 64}]}, "measured": ["Measured on MgMn6Ge6 (P6/mmm): saturation moment per atom 0.9385 μB (polycrystal, in a saturating field, 5 K, magnetisation at 9 T)."], "structure": {"cell": {"a": 5.274, "b": 8.1, "c": 9.108}, "sites": [["Mg", "2a", 0, 0, 0], ["Mn", "4h", 0, 0.247, 0.5], ["Mn", "8k", 0.25, 0.25, 0.25], ["Ge", "4g", 0, 0.3387, 0], ["Ge", "4i", 0, 0, 0.3286], ["Ge", "4j", 0.5, 0, 0.1669]], "relaxed_in": "r²SCAN", "starting_structure": "a calculated one from the Alexandria database"}, "ground_state": {"method": "r²SCAN", "program": "dft", "energy_above_hull_meV_per_atom": 59}, "notes_on_the_results": {"notes": ["By their coarse meshes of k-points, the list's energies can be several meV off.", "The magnetic order is undecided, since the lowest states are too close to rank with confidence. One of them has a net moment of 13.8 μB per formula unit, and the values are for another. Spins are opposed in half of the Mn1–Mn2 pairs at 2.63 Å and in none of the Mn2–Mn2 pairs at 2.64 Å. The spins form (001) layers 2.3 Å apart, two up and two down.", "This is the lowest state found from 28 collinear starts. The list's distances and energies, per Mn, are from rougher runs with fewer k-points, on one structure close to the final one. With the two compared states relaxed and with the full k-points, this state lies 1.3 meV per Mn below parallel spins. The list leaves out further states, from +29 up.", "By our own fit to the orders' energies, the couplings compete. So a non-collinear order, which this search leaves out, may be lower.", "In its magnetic order, a distortion shifts atoms by up to 0.03 Å, which is averaged out in the structure that is given."]}}